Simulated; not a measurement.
{"title": "Mg (adatom) + In (top layer) → Mg (top layer) + In (adatom), on InN(10-10), with its path", "sort": "an adatom's exchange into the top layer", "process": "epitaxy on InN from the vapour, or its doping, pretreatment or contamination", "equation": "Mg (adatom) + In (top layer) → Mg (top layer) + In (adatom)", "surface": "InN(10-10): the unreconstructed m-plane. It is clean. Before the step it holds one adatom, in the lowest place that was found outside the top layer. The displaced atom ends wherever the lowest path that was found leaves it, which needn't be its own lowest place.", "series": [{"series": "an adatom's exchange into the top layer, as the crystal changes (dopant: Mg; its sublattice: cation sites; face: (10-10); cover: none)", "what_changes": "the crystal", "here": "InN"}, {"series": "an adatom's exchange into the top layer, as the dopant changes (its sublattice: cation sites; crystal: InN; face: (10-10); cover: none)", "what_changes": "the dopant", "here": "Mg"}, {"series": "an adatom's exchange into the top layer, as the face changes (dopant: Mg; its sublattice: cation sites; crystal: InN; cover: none)", "what_changes": "the face", "here": "(10-10)"}], "method": {"slab": "The slab has 6 atomic layers, and was built at the bulk's r²SCAN+rVV10 lattice constants. Its lowest two layers are held, as is the underside's ending of H. The top's reconstruction and cover were chosen, and weren't tested against others. For this record DFT relaxed all but the 48 held atoms of the slab's 113 (In₄₈MgN₄₈H₁₆), in a periodic cell of 14.15 by 11.41 Å at 90° (1.61 nm²) that is 25 Å high.", "dft": "Plane-wave PAW DFT in our DFT code, with a cutoff of 510 eV (around which the plane waves fade out), a 2×2 mesh of k-points shifted from Γ by 0.5 and 0.5 of a step, Gaussian smearing of 0.02 eV and a dipole correction. Structures were converged on r²SCAN+rVV10's own forces, to 0.03 eV/Å unless a doubt says otherwise, by our optimiser, in which a learned potential only chooses the next point. Each energy is then a single point with a search for lower electronic states, magnetic ones included. The values in HSE06-D3(BJ), rev-vdW-DF2 and RPBE are such single points on r²SCAN+rVV10's structures, and not those methods' own minima or saddles. RPBE has no dispersion term, so can put a state that dispersion binds, as it does a large adsorbed molecule, far too high.", "search": "Paths were searched with the potential PET-MAD (PET-MAD-S 1.6, learned from r²SCAN without spin), with D3(BJ) added. It relaxed 32 chains of images to 8 given ends, and found 32 paths, repeats included. 3 of the lowest paths were then tried in DFT. The record gives one that runs downhill from the gas if there is one, and otherwise the lowest, preferring those without side reactions. Each saddle has a negative curvature in DFT, and was followed down on both sides. A lower path, or another reaction altogether, may exist.", "zero_point_terms": "They are harmonic, from the vibrations of 6 atoms at and around the reacting bonds, with all the others held. Each is for r²SCAN+rVV10's own states, and needn't suit a method whose value is between others.", "warnings": "The optimiser's points go through the program's interface for dynamics, which can warn of a trajectory's energy whenever the search jumps to an unrelated structure. A real change of electronic state at a given structure shows against its single point, and is then listed as a doubt."}, "known_errors": ["This sort of step hasn't been checked against measurements. Where 17 of our saddles' energies from the gas were set against experiments, mostly for small molecules on silicon and metals, r²SCAN+rVV10 was off by 0.38 eV on average (70% of their mean size), and too low in 16. On the same structures the error was 0.30 eV (55%) in rev-vdW-DF2, 0.28 eV (51%) in RPBE.", "In 94 random steps of this kind, a second search with two to four times the tries found a path more than 0.1 eV lower, or one with no barrier, in 6, where barriers averaged 1.0 eV. Six slower ones hadn't ended, and neither search can find a mechanism that wasn't among its routes.", "On our structures, mostly of non-metals, VASP's single points repeated 133 of r²SCAN+rVV10's barriers to 0.008 eV on average (1% of their mean size), and 159 reaction energies to 0.012 eV (1%). A finer k-mesh moved such values by under 0.01 eV on average (under 1%), and by 0.17 eV at most.", "Energies are electronic ones, extrapolated to no smearing, with no zero-point, thermal or entropy terms and no spin–orbit coupling. They hold for this slab and coverage, and the slab's size wasn't varied for this case."], "reacting_bonds": {"site_and_mechanism": "the Mg adatom takes a top In atom's place, and pushes it out onto the surface"}, "outcome": "Three saddles were found on the path.", "values": [{"quantity": "barrier", "definition": "The energy of saddle 2 less that of the surface before the step. It's the path's largest rise from a minimum to a later saddle.", "eV": {"r²SCAN+rVV10": 0.82, "HSE06-D3(BJ)": 0.82, "rev-vdW-DF2": 0.83, "RPBE": 0.76}, "agreement": "The slab's 3 methods with dispersion span 0.01 eV, or 1% of r²SCAN+rVV10's value.", "zero_point_term_to_add_eV": {"r²SCAN+rVV10": -0.03}}, {"quantity": "reverse barrier", "definition": "The energy of saddle 2 less that of intermediate 2. It's the largest such rise on the way back from the path's end.", "eV": {"r²SCAN+rVV10": 1.65, "HSE06-D3(BJ)": 1.8, "rev-vdW-DF2": 1.71, "RPBE": 1.8}, "agreement": "The slab's 3 methods with dispersion span 0.15 eV, or 9% of r²SCAN+rVV10's value.", "zero_point_term_to_add_eV": {"r²SCAN+rVV10": -0.05}}, {"quantity": "reaction energy", "definition": "The energy of the path's end less that of the surface before the step. It's negative where the step releases energy. The product is the minimum in which this path ends, and may not be the lowest.", "eV": {"r²SCAN+rVV10": -0.83, "HSE06-D3(BJ)": -0.98, "rev-vdW-DF2": -0.88, "RPBE": -1.04}, "agreement": "The slab's 3 methods with dispersion agree on the sign, and span 0.15 eV, or 18% of r²SCAN+rVV10's value. RPBE, without dispersion, has the same sign as r²SCAN+rVV10.", "zero_point_term_to_add_eV": {"r²SCAN+rVV10": 0.02}}, {"quantity": "reaction energy to the lowest product found", "definition": "The same equation's energy, to the lowest product of a separate search over sites and conformers, which a learned potential proposed and DFT relaxed. No path to that product was calculated. This case's series take this value. In it In2 is bonded to N6, In26, In27 and In10; Mg113 is bonded to N22, N23 and N6.", "eV": {"r²SCAN+rVV10": -1.18, "HSE06-D3(BJ)": -1.38, "rev-vdW-DF2": -1.18, "RPBE": -1.32}, "agreement": "The slab's 3 methods with dispersion agree on the sign, and span 0.20 eV, or 17% of r²SCAN+rVV10's value. RPBE, without dispersion, has the same sign as r²SCAN+rVV10."}], "rate_constants": {"about": "log₁₀ of rates in s⁻¹ over one saddle at one site, by harmonic transition-state theory. Each takes its method's energies, and r²SCAN+rVV10's quantum vibrations of the atoms that the zero-point terms cover, with those under 50 cm⁻¹ raised to that. The spread is that of the methods with dispersion. It isn't the whole error, since tunnelling, other paths, anharmonic motion and the other atoms' entropy are left out. None is given where a barrier is too low for the theory, or from a molecule that the method binds by under 3kT. They haven't been checked against measurements, and aren't rates of growth or etching.", "tables": [{"of": "From the surface before the step over saddle 2.", "rates": [{"celsius": 400, "log10_per_second": {"r²SCAN+rVV10": 6.8, "HSE06-D3(BJ)": 6.7, "rev-vdW-DF2": 6.7, "RPBE": 7.2}, "spread_in_decades": 0.1}, {"celsius": 550, "log10_per_second": {"r²SCAN+rVV10": 7.9, "HSE06-D3(BJ)": 7.8, "rev-vdW-DF2": 7.8, "RPBE": 8.2}, "spread_in_decades": 0.1}, {"celsius": 700, "log10_per_second": {"r²SCAN+rVV10": 8.6, "HSE06-D3(BJ)": 8.6, "rev-vdW-DF2": 8.6, "RPBE": 9.0}, "spread_in_decades": 0.0}]}, {"of": "Backwards from intermediate 2 over saddle 2.", "rates": [{"celsius": 400, "log10_per_second": {"r²SCAN+rVV10": 0.4, "HSE06-D3(BJ)": -0.6, "rev-vdW-DF2": 0.0, "RPBE": -0.6}, "spread_in_decades": 1.0}, {"celsius": 550, "log10_per_second": {"r²SCAN+rVV10": 2.7, "HSE06-D3(BJ)": 1.8, "rev-vdW-DF2": 2.3, "RPBE": 1.8}, "spread_in_decades": 0.9}, {"celsius": 700, "log10_per_second": {"r²SCAN+rVV10": 4.2, "HSE06-D3(BJ)": 3.5, "rev-vdW-DF2": 3.9, "RPBE": 3.5}, "spread_in_decades": 0.7}]}]}, "states": {"about": "All of these are r²SCAN+rVV10's, unless a key names another method. An atom's number is its place in the cell, and a bonded neighbour is any atom within about 1.3 times the sum of the covalent radii, which at a saddle can be a mere contact. Energies count from the surface before the step, with any arriving gas far away. An imaginary wavenumber is from DFT's curvature along a direction that the optimiser's model gave, so its size is a lower limit. A slab's gap and edges are those of the whole thin slab at its k-points, surface states and underside included, so they aren't the material's own. Those points omit Γ, so they can overstate even the slab's gap, and serve only to compare states. The dipole is the whole cell's, and is positive where its positive end is on top.", "in_order": [{"state": "the surface before the step", "is": "a minimum", "energy_eV": 0.0, "bonded_neighbours_Å": {"In3": "N24 2.13, N23 2.13, N7 2.17", "Mg113": "N6 2.04, N7 2.04"}, "bader_charges_e": {"In3": 1.17, "Mg113": 1.4}, "gap_eV": {"r²SCAN+rVV10": 0.62, "HSE06-D3(BJ)": 0.82}, "band_edges_from_the_vacuum_eV": {"r²SCAN+rVV10": {"highest_filled": -4.24, "lowest_empty": -3.61}, "HSE06-D3(BJ)": {"highest_filled": -4.21, "lowest_empty": -3.39}}, "dipole_e_Å": 0.94}, {"state": "the path's start", "is": "a minimum", "energy_eV": 0.0}, {"state": "saddle 1", "is": "a saddle", "energy_eV": 0.31, "imaginary_wavenumber_per_cm": 140, "bonded_neighbours_Å": {"In3": "N24 2.18, N23 2.22, Mg113 2.83", "Mg113": "N7 1.99, N6 2.09, In3 2.83"}, "bader_charges_e": {"In3": 0.59, "Mg113": 1.56}, "gap_eV": {"r²SCAN+rVV10": 0.86, "HSE06-D3(BJ)": 1.25}, "dipole_e_Å": 0.95, "other_bonds_since_the_reactants": "In3–N7 parted"}, {"state": "intermediate 1", "is": "a minimum", "energy_eV": 0.24, "other_bonds_since_the_reactants": "N7–In11 formed, and In3–N7 parted"}, {"state": "saddle 2", "is": "a saddle", "energy_eV": 0.82, "imaginary_wavenumber_per_cm": 38, "bonded_neighbours_Å": {"In3": "N15 2.30, N24 2.34, N23 2.63", "Mg113": "N7 1.99, N23 2.25, N6 2.50"}, "bader_charges_e": {"In3": 0.55, "Mg113": 1.64}, "gap_eV": {"r²SCAN+rVV10": 1.03, "HSE06-D3(BJ)": 1.48}, "dipole_e_Å": 0.66, "other_bonds_since_the_reactants": "In3–N15 and N23–Mg113 formed, and In3–N7, In3–N23 and N6–Mg113 parted"}, {"state": "intermediate 2", "is": "a minimum", "energy_eV": -0.83, "bonded_neighbours_Å": {"In3": "N15 2.38, N16 2.41", "Mg113": "N7 1.97, N23 2.04, N24 2.06"}, "bader_charges_e": {"In3": 0.62, "Mg113": 1.67}, "gap_eV": {"r²SCAN+rVV10": 0.8, "HSE06-D3(BJ)": 1.39}, "dipole_e_Å": 0.63, "other_bonds_since_the_reactants": "In3–N15, In3–N16, N23–Mg113 and N24–Mg113 formed, and In3–N7, In3–N23, In3–N24 and N6–Mg113 parted"}, {"state": "saddle 3", "is": "a saddle", "energy_eV": -0.66, "imaginary_wavenumber_per_cm": 10, "bonded_neighbours_Å": {"In3": "N15 2.14, In20 3.50, In19 3.51", "Mg113": "N7 1.97, N23 2.05, N24 2.05"}, "bader_charges_e": {"In3": 0.61, "Mg113": 1.67}, "gap_eV": {"r²SCAN+rVV10": 0.86, "HSE06-D3(BJ)": 1.44}, "dipole_e_Å": 0.78, "other_bonds_since_the_reactants": "In3–N15, N23–Mg113 and N24–Mg113 formed, and In3–N7, In3–N23, In3–N24 and N6–Mg113 parted"}, {"state": "the path's end", "is": "a minimum", "energy_eV": -0.83, "bonded_neighbours_Å": {"In3": "N15 2.38, N14 2.41", "Mg113": "N7 1.97, N24 2.04, N23 2.06"}, "bader_charges_e": {"In3": 0.62, "Mg113": 1.67}, "gap_eV": {"r²SCAN+rVV10": 0.8, "HSE06-D3(BJ)": 1.39}, "dipole_e_Å": 0.63, "other_bonds_since_the_reactants": "In3–N14, In3–N15, N23–Mg113 and N24–Mg113 formed, and In3–N7, In3–N23, In3–N24 and N6–Mg113 parted"}]}, "structures": {"about": "Positions in Å of the reacting groups and the atoms that hold them, with the vacuum along +z. The slab is periodic in its plane, so two bonded atoms may be printed a cell apart. The minima and saddles are r²SCAN+rVV10's.", "the path's start": "In3 8.79 2.87 14.73; N6 5.48 5.02 14.94; N7 8.67 5.02 14.94; N14 5.32 -0.66 14.82; N15 8.83 -0.66 14.82; In19 7.08 -0.03 13.84; In20 10.61 -0.02 13.88; N23 7.07 2.12 13.72; N24 10.58 2.15 13.82; Mg113 7.07 4.85 16.20", "saddle 1": "In3 8.82 2.78 15.07; N6 5.53 4.95 14.96; N7 8.69 5.65 14.96; N14 5.31 -0.59 14.83; N15 8.83 -0.94 14.77; In19 7.14 -0.08 13.87; In20 10.56 -0.09 13.92; N23 7.17 2.10 13.75; N24 10.51 2.11 13.87; Mg113 7.27 4.90 16.13", "saddle 2": "In3 9.10 1.45 15.62; N6 5.52 4.85 14.80; N7 8.70 5.62 14.93; N14 5.31 -0.52 14.81; N15 8.90 -0.67 14.76; In19 7.08 0.01 13.80; In20 10.75 -0.17 13.71; N23 7.21 2.23 13.96; N24 10.56 1.98 13.87; Mg113 7.77 3.91 15.35", "saddle 3": "In3 8.85 0.07 16.82; N6 5.31 5.02 14.81; N7 8.84 4.99 14.80; N14 5.34 -0.67 14.86; N15 8.84 -0.76 14.85; In19 7.04 0.01 13.81; In20 10.64 0.01 13.81; N23 7.14 2.14 13.81; N24 10.55 2.14 13.81; Mg113 8.84 3.04 14.51", "the path's end": "In3 7.09 -0.35 16.63; N6 5.32 5.05 14.80; N7 8.84 4.93 14.81; N14 5.45 -0.68 14.90; N15 8.70 -0.70 14.91; In19 7.08 0.03 13.63; In20 10.57 0.00 13.95; N23 7.12 2.14 13.78; N24 10.55 2.13 13.82; Mg113 8.84 2.98 14.54"}, "run_times": ["relaxations with the learned potential PET-MAD and D3(BJ), 5 runs (113 atoms): 48 to 141 s each on 8 vCPUs (AMD EPYC).", "r²SCAN+rVV10 relaxation in our DFT code, with the learned potential PET-MAD choosing the steps, 4 runs (113 atoms): 76 to 191 s each on 16 vCPUs (AMD EPYC).", "r²SCAN+rVV10 single point in our DFT code, with a search for lower electronic states, 11 runs (113 atoms): 201 to 627 s each on 16 vCPUs (AMD EPYC, Intel Xeon).", "search for the step's paths with the learned potential PET-MAD and D3(BJ) (113 atoms): 2,528 s on 16 vCPUs (Intel Xeon).", "r²SCAN+rVV10 search for saddles and their ends in our DFT code, with the learned potential PET-MAD choosing the steps (113 atoms): 3,244 s on 16 vCPUs (AMD EPYC).", "rev-vdW-DF2 single point in our DFT code, with a search for lower electronic states, 2 runs (113 atoms): 172 to 188 s each on 16 vCPUs (AMD EPYC).", "RPBE single point in our DFT code, with a search for lower electronic states, 2 runs (113 atoms): 127 to 164 s each on 16 vCPUs (AMD EPYC, Intel Xeon).", "HSE06-D3(BJ) single point in our DFT code, with a search for lower electronic states, 2 runs (113 atoms): 24 to 29 s each on one H200.", "rev-vdW-DF2 single points on 5 structures in our DFT code, with a search for lower electronic states (113 atoms): 1,160 s on 16 vCPUs (AMD EPYC).", "RPBE single points on 5 structures in our DFT code, with a search for lower electronic states (113 atoms): 993 s on 16 vCPUs (AMD EPYC).", "HSE06-D3(BJ) single points on 5 structures in our DFT code, with a search for lower electronic states (113 atoms): 127 s on one H200.", "r²SCAN+rVV10 force constants by finite differences in our DFT code, 6 runs (113 atoms): 731 to 994 s each on 16 vCPUs (AMD EPYC).", "ωB97M-V single point in our DFT code, with a search for lower electronic states (113 atoms): 73 s on one H200."]}